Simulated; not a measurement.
{"formula": "K3GeO3(NH2)", "space_group": "P-1", "property": "orbital make-up of the electronic states", "method": {"name": "r²SCAN, with Löwdin's projections of the states", "program": "our DFT code", "known_error": "In our tests on 61 crystals, our DFT code and VASP agreed within 0.05 eV on a centre and 1 point on a share nine times in ten, but another choice of orbitals often changes a share by 10 to 60% of itself, and typically moves a centre by 0.1 eV, or by 0.3 for an early metal's d and 0.7 for a metal's p."}, "notes": ["Our DFT code projects the states on free atoms' orbitals, made orthogonal by Löwdin's method, and our own script averages over energy, so counts and shares are approximate.", "A shell's centre is the mean energy of the middle 80% of its filled states, over all its element's atoms, and its marks are the means around their 10% and 90% points. Its count includes its share of the bonds, so a formally empty shell has one too.", "What a shell has below the lowest energy that is counted, as in the 2s bands of N, O and F, is left out, so its count can be short.", "Energies are from the valence-band top, and states are counted down to −12 eV, or −17 for K 3p and Ge 4s. A shell may have gaps between its marks, so its centre is a mean and needn't be a level. Weight in a distant band can pull a mark far out, and the centre too.", "The shares of the highest filled and the lowest empty state are means over any states that are degenerate with them. Those within 0.3 eV can differ, since a flatter band nearby can outweigh that state.", "The remaining notes are on the crystal's structure and ground state.", "The gap in r²SCAN is typically 20 to 30% too narrow, by our tests."], "caution": "Some of these results are doubtful; see the notes after them.", "structure": {"cell": {"a": 6.36, "b": 6.663, "c": 7.18, "alpha": 96.88, "beta": 102.04, "gamma": 91.74}, "sites": [["K", "2i", 0.1522, 0.1969, 0.4831], ["K", "2i", 0.2176, 0.5216, 0.8702], ["K", "2i", 0.2638, 0.0889, 0.0285], ["Ge", "2i", 0.2904, 0.7039, 0.3076], ["O", "2i", 0.0676, 0.8477, 0.2386], ["O", "2i", 0.2237, 0.4442, 0.2418], ["O", "2i", 0.4951, 0.2192, 0.7925], ["N", "2i", 0.356, 0.7486, 0.5821], ["H", "2i", 0.4019, 0.8976, 0.6318], ["H", "2i", 0.4866, 0.6686, 0.6344]], "relaxed_in": "r²SCAN", "starting_structure": "a calculated one from the Materials Project"}, "values": {"filled_shells": {"K 3p": {"electrons_per_atom": 6.0, "centre_eV": -12.1, "lower_mark_eV": -12.4, "upper_mark_eV": -11.8}, "Ge 4s": {"electrons_per_atom": 0.6, "centre_eV": -6.2, "lower_mark_eV": -6.3, "upper_mark_eV": -5.1}, "Ge 4p": {"electrons_per_atom": 1.1, "centre_eV": -2.9, "lower_mark_eV": -4.7, "upper_mark_eV": -1.9}, "O 2p": {"electrons_per_atom": 5.2, "centre_eV": -1.02, "lower_mark_eV": -3.3, "upper_mark_eV": -0.1}, "N 2p": {"electrons_per_atom": 4.4, "centre_eV": -3.64, "lower_mark_eV": -6.4, "upper_mark_eV": -0.5}, "H 1s": {"electrons_per_atom": 0.4, "centre_eV": -6.02, "lower_mark_eV": -6.4, "upper_mark_eV": -3.2}}, "shares_within_0.3_eV_of_the_valence_band_top_percent": {"O 2p": 92, "N 2p": 4, "the rest": 3}, "shares_within_0.3_eV_of_the_conduction_band_bottom_percent": {"O 2p": 5, "Ge 4s": 3, "H 1s": 2, "N 2p": 1, "the rest": 89}, "shares_of_the_highest_filled_state_percent": {"O 2p": 95, "N 2p": 2, "the rest": 2}, "shares_of_the_lowest_empty_state_percent": {"Ge 4s": 3, "O 2p": 3, "H 1s": 2, "N 2p": 1, "the rest": 92}}, "ground_state": {"method": "r²SCAN", "program": "our DFT code", "energy_above_hull_meV_per_atom": 0, "magnetic_order": "none"}, "notes_on_the_results": {"notes": ["The highest energy at which K 3p holds most of the states is −11.74 eV, and the next band begins 5.25 eV above that.", "The rest of the states lies in shells that aren't named, such as most elements' outer s, or in no orbital, as between the atoms. At the conduction-band bottom it is so large that the named shells are a poor description. Most metals' empty p shells aren't projected on, so their neighbours' counts and shares take in part of that weight."]}, "run_times": {"this_property": ["Our DFT code, r²SCAN single point with density of states (20 atoms, 4×4×4 k-mesh, 648-point k-mesh for the density of states): 39 s on 16 vCPUs (AMD EPYC)."]}}